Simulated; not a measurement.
{"formula": "Sb3Te2S", "space_group": "P-3m1", "property": "orbital make-up of the electronic states", "method": {"name": "r²SCAN+rVV10, with Löwdin's projections of the states", "program": "our DFT code", "known_error": "In our tests on 61 crystals, our DFT code and VASP agreed within 0.05 eV on a centre and 1 point on a share nine times in ten, but another choice of orbitals often changes a share by 10 to 60% of itself, and typically moves a centre by 0.1 eV, or by 0.3 for an early metal's d and 0.7 for a metal's p."}, "notes": ["Our DFT code projects the states on free atoms' orbitals, made orthogonal by Löwdin's method, and our own script averages over energy, so counts and shares are approximate.", "A shell's centre is the mean energy of the middle 80% of its filled states, over all its element's atoms, and its marks are the means around their 10% and 90% points. Its count includes its share of the bonds, so a formally empty shell has one too.", "Energies are from the Fermi level, and states are counted down to −17 eV. A shell may have gaps between its marks, so its centre is a mean and needn't be a level. Weight in a distant band can pull a mark far out, and the centre too.", "Densities of states are of both spins, and are converged to about 5%, except beside narrow peaks and in dips. Those at the Fermi level are averaged over about 0.1 eV, so beside a steep edge they take in its tail.", "The rest of the states lies in shells that aren't named, such as most elements' outer s, or in no orbital, as between the atoms.", "These states are calculated without spin–orbit coupling, which would split Sb 5p and Te 5p.", "The remaining notes are on the crystal's structure and ground state.", "The ground state's two gaps alone don't show whether spin–orbit coupling has inverted the bands."], "caution": "The crystal's structure or ground state is in some doubt; see the notes after the results.", "values": {"filled_shells": {"Sb 5s": {"electrons_per_atom": 1.9, "centre_eV": -9.26, "lower_mark_eV": -12.7, "upper_mark_eV": -2.7}, "Sb 5p": {"electrons_per_atom": 2.8, "centre_eV": -4.06, "lower_mark_eV": null, "upper_mark_eV": -1.6}, "Te 5s": {"electrons_per_atom": 1.9, "centre_eV": -11.7, "lower_mark_eV": -13.0, "upper_mark_eV": -7.5}, "Te 5p": {"electrons_per_atom": 4.2, "centre_eV": -3.23, "lower_mark_eV": -6.5, "upper_mark_eV": -1.4}, "S 3p": {"electrons_per_atom": 4.6, "centre_eV": -3.77, "lower_mark_eV": -7.1, "upper_mark_eV": -1.4}}, "states_at_the_fermi_level_per_eV_per_atom": 0.003, "mean_states_per_eV_per_atom_in_ranges_from_the_fermi_level": {"−1.5 to 0 eV": 0.31, "−0.3 to 0 eV": 0.037, "0 to 0.3 eV": 0.015, "0 to 1.5 eV": 0.51}, "shares_at_the_fermi_level_percent": {"Sb 5p": 58, "Te 5p": 20, "Sb 5s": 8, "Te 5s": 7, "S 3p": 2, "the rest": 5}, "states_at_the_fermi_level_per_eV_per_atom_of_its_element": {"Sb 5s": 0.001, "Sb 5p": 0.004, "Te 5s": 0.001, "Te 5p": 0.002, "S 3p": 0.0}}, "structure": {"cell": {"a": 4.177, "c": 24.051}, "sites": [["Sb", "2c", 0, 0, 0.1378], ["Sb", "2d", "1/3", "2/3", 0.2746], ["Sb", "2d", "1/3", "2/3", 0.5328], ["Te", "2c", 0, 0, 0.347], ["Te", "2d", "1/3", "2/3", 0.0657], ["S", "2d", "1/3", "2/3", 0.7936]], "relaxed_in": "r²SCAN+rVV10", "starting_structure": "a calculated one, made by putting other elements into a structure from the Materials Project or the Crystallography Open Database and relaxing it with the learned potential PET-OMat"}, "ground_state": {"method": "r²SCAN+rVV10", "program": "our DFT code", "energy_above_hull_meV_per_atom": 10, "magnetic_order": "none"}, "notes_on_the_results": {"notes": ["Part of Sb 5p lies far down, among the s bands, which pull its lower mark down to −9.7 eV, so that isn't given as a value.", "Within 1.5 eV of the Fermi level the density of states, per eV and atom and averaged over about 0.1 eV, is highest (0.89) at +1.10 eV. Unaveraged, it is under 0.002, as in a gap or a very light band, from about −0.13 to +0.13 eV.", "The remaining notes are on the crystal's structure and ground state.", "The ground state's bands, in r²SCAN+rVV10, touch or overlap only slightly, and that functional can close a real gap."]}, "run_times": {"this_property": ["Our DFT code, r²SCAN+rVV10 single point with density of states (12 atoms, 192 k-points, 972-point k-mesh for the density of states): 25 s on 16 vCPUs (AMD EPYC)."]}}